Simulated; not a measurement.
{"formula": "Li2LaIrH8", "space_group": "P-3", "property": "effective masses", "method": {"name": "r²SCAN without spin–orbit coupling or phonons, as the bare bands' conductivity masses, averaged over each edge's carriers at 300 K", "program": "The DFT code and BoltzTraP2 26.3.1", "known_error": "We have no test on the edges of a gap that may lie between d levels, whose masses depend strongly on the functional."}, "notes": ["A carrier's mass is the harmonic mean over directions.", "The distance to the next band is the least at one k-point, among the states within 0.1 eV of the edge.", "Spin–orbit coupling on its heavy atoms can change the masses markedly.", "The remaining notes are on the crystal's structure and ground state.", "The gap in r²SCAN is typically 20 to 30% too narrow, by our tests."], "structure": {"cell": {"a": 4.534, "c": 6.328}, "sites": [["Li", "2d", "1/3", "2/3", 0.3876], ["La", "1a", 0, 0, 0], ["Ir", "1b", 0, 0, 0.5], ["H", "2d", "1/3", "2/3", 0.0579], ["H", "6g", 0.1378, 0.3376, 0.6556]], "relaxed_in": "r²SCAN", "starting_structure": "a calculated one from the Alexandria database"}, "values": {"electron_mass_mₑ": 0.7, "electron_masses_by_direction_mₑ": {"in the ab plane": 0.81, "along c": 0.55}, "electron_density_of_states_mass_mₑ": 1.5, "effective_density_of_conduction_states_at_300_K_per_cm3": 4.6e+19, "conduction_bottom_at": "M", "distance_to_the_next_conduction_band_eV": 0.78, "hole_mass_mₑ": 0.59, "hole_masses_by_direction_mₑ": {"in the ab plane": 0.4, "along c": 6.0}, "hole_density_of_states_mass_mₑ": 0.94, "effective_density_of_valence_states_at_300_K_per_cm3": 2.3e+19, "valence_top_at": "Γ", "distance_to_the_next_valence_band_eV": 0.6}, "ground_state": {"method": "r²SCAN", "program": "dft", "energy_above_hull_meV_per_atom": 7, "magnetic_order": "none"}, "run_times": {"this_property": ["r²SCAN single point with band energies (12 atoms, 81 k-points, bands at 88 k-points): 6 s on 4 vCPUs (AMD EPYC).", "r²SCAN single point with band energies, 4 runs (12 atoms, 81 k-points): from 5 s (bands at 320 k-points) to 11 s (bands at 265 k-points) on 16 vCPUs (Intel Xeon), summing to 32 s.", "BoltzTraP2, band interpolation and Boltzmann transport (12 atoms, 3 bands, 573 irreducible k-points): 8 s on 4 vCPUs (AMD EPYC).", "Together these used 9.5 vCPU-minutes."]}}